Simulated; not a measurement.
{"what": "Modifying a surface, as before an etch: added HBr, on bare monoclinic ZrO₂(-111)", "coverage": "7 HBr molecules in the cell, which is 5.3 per nm², or 7/3 for each (1×1) cell of the unreconstructed face", "series": "The coverage changes, through 1, 2, 4, 7, 9 and 14 in the cell.", "method": "Plane-wave PAW DFT in our DFT code, with a smooth cutoff centred on 570 eV, a Γ-centred 2×2 mesh, a dipole correction, and Gaussian smearing of 0.02 eV, extrapolated to zero. Slabs and gases were relaxed in r²SCAN+rVV10. RPBE, rev-vdW-DF2 and HSE06 are single points on the r²SCAN+rVV10 structures and lattice, and of those only rev-vdW-DF2 has dispersion. The cell keeps the untreated lattice, so a modified layer can be strained. Energies have no zero-point, thermal or spin–orbit terms, and none is a barrier. Each slab's energy had a search for lower electronic states, spin-polarised ones included (a lighter one in HSE06). Each gas is the lowest of a few shapes, in each functional's own lowest spin, which needn't be the measured ground state.", "starting_surface": "Zr₃₆O₇₂, over 133.1 Å². The slab was cut from the bulk crystal, with 3 trilayers, of which the lowest is held. Its back is bare and relaxed.", "search": "Basin hopping with short anneals, on the learned potentials PET-MAD-XS and PET-MAD-S (1.6), which have no spin, tried 13,957 structures, with the added atoms on the surface, in its bonds and beneath it. From the lowest, 200 more were tried on another learned potential. The lowest structures on like materials and with other added elements were also tried here, first on a learned potential. The structure shown was missed by this coverage's own search, and made from the lowest with another element in the added one's place. The surface's own atoms could move, but none was added or lost. A structure didn't count if a molecule had come off (but for a hydride that hydrogen bonds hold), if two like added atoms had bonded, if one lay among the held atoms, or if it stood over 6 Å above the starting top. DFT calculated 21 of them and relaxed 18, with PET-MAD-S choosing the optimiser's steps. The lowest in this cell needn't be the real surface's form, nor one that it can reach.", "known_errors": "This surface's values haven't been checked against measurements. On elemental metals, r²SCAN+rVV10 overbound 14 measured adatoms by a mean 12% of their bonds (0.41 eV), and RPBE erred by 5%. Against nine measured enthalpies of reactions among main-group gases, the bare electronic energies were off by a mean 2% (0.16 eV) in r²SCAN+rVV10, 8% in RPBE, 5% in rev-vdW-DF2 and 2% in HSE06. Against four of tungsten's fluorides, which also lack spin–orbit coupling, r²SCAN+rVV10 overbound by a mean 7% (0.9 eV). Removal energies haven't been checked against measurements, and aren't etch rates. They can jump by several eV between coverages, with how well the hole heals. Of about 1,600 whose remaining atoms another calculation also reached, a fifth were over 10% lower with the rest in its lowest known form. RPBE's removal energies can be far below the others'. In one test each on Si, TiN and HfO₂, relaxing the slabs in RPBE at its own volume raised them by 1, 5 and 19% (up to 0.65 eV), which closed under a fifth of that difference. A second search, twice as hard and from another seed, ended over 0.05 eV a cell above or below the first in 3 of 78 plain overlayers, and in 33 of 76 rebuilt layers. Those 33 differed by a median 3% of the mean reaction energy (0.04 eV), and four by over 10%. On the same structures and one k-point, VASP differed from our DFT code by a mean 0.7% in both 173 reaction energies (0.01 eV) and 100 removal energies (0.03 eV). Lower structures can still have been missed. A rebuilt layer's shift of levels depends on the structure that its search ended in, which all the methods share. In 76 such layers a second search moved it by a mean 22% (0.24 eV) in r²SCAN+rVV10, and by up to 2 eV, with a change of sign. It moved 78 plain overlayers' shifts by a mean 4%, and seven of those by 0.05 to 0.5 eV.", "lowest_structure_in_r²SCAN+rVV10": "Back bonds broken in the cell: 4. Added atoms that lie beneath a neighbour, other than H on N, O or a halogen: 0. Still whole: 0 of the 7 HBr. New bonds among the surface's own atoms: 2 Zr–O. Formed, and still on the surface: 2 H₂O (2 bonded to an atom of the surface).", "reaction_energies_eV (negative is downhill)": [{"reaction": "HBr(g) → HBr(surface, split or whole)", "mean_from_the_starting_surface": {"r²SCAN+rVV10": -1.75, "RPBE": -0.83, "rev-vdW-DF2": -1.51, "HSE06": -1.41}, "methods_on_its_sign": "they agree", "mean_from_4_to_7_in_the_cell": {"r²SCAN+rVV10": -1.36, "RPBE": -0.5, "rev-vdW-DF2": -1.15, "HSE06": -1.06}}], "taking_off_an_atom": {"about": "The energy to take one atom of the surface into the gas, alone or with ligands from within 5 Å. PET-MAD-S ranked up to 12 unlike atoms that have enough within that reach, mostly with only their own and the nearest others, and DFT relaxed what the easiest of those left behind. That had no further search, so each value is an upper bound on its reaction's energy in this cell. A lone atom was taken from a modified site. Bonds and moves are net changes, since a like atom can drop into the hole. Only these products were tried.", "from_this_surface": [{"leaves_as": "ZrBr₄(g)", "its_unpaired_electrons_in_r²SCAN+rVV10": 0, "energy_eV": {"r²SCAN+rVV10": 6.29, "RPBE": 2.13, "rev-vdW-DF2": 5.46, "HSE06": 4.53}, "methods_on_the_sign": "they agree", "bonds_cut": {"Zr–O": 5, "Zr–Br": 4}, "its_ligands": "It had 1 of its 4 ligands, and took 3 from other atoms.", "atoms_tried": 5, "largest_move_of_the_rest_Å": 1.62}, {"leaves_as": "H₂O(g)", "its_unpaired_electrons_in_r²SCAN+rVV10": 0, "energy_eV": {"r²SCAN+rVV10": 1.41, "RPBE": 0.6, "rev-vdW-DF2": 1.19, "HSE06": 1.16}, "methods_on_the_sign": "they agree", "bonds_cut": {"Zr–O": 2, "O–H": 1}, "net_bonds_gained_by_the_rest": {"Zr–Br": 1}, "its_ligands": "It had 1 of its 2 ligands, and took 1 from other atoms.", "atoms_tried": 12, "largest_move_of_the_rest_Å": 2.65}]}, "the_modified_layer": {"about": "All in r²SCAN+rVV10, as means over each group. For the surface's own atoms, two numbers are the values before and after the modification. Bonds are judged by distance. A back bond joins two of the starting surface's atoms, other than H and terminal groups, and counts as broken once it's 25% longer or another atom has gone into it. ICOHP (more negative for a stronger covalent bond, and not a bond energy) and the bond order ICOBI come from our DFT code's own, still provisional projection, and compare only between bonds of the same elements. Bader's charges are left out where their basins are in doubt. Löwdin's depend on the projection, and show only trends.", "added_atoms": [{"atoms": "4 Br, bonded to 1 Zr", "height_over_those_Å": 2.69, "Bader_charge_e": -0.66, "Löwdin_charge_e": -0.41, "Br–Zr": {"length_Å": 2.736, "range_Å": [2.68, 2.78], "ICOHP_eV": -3.11, "ICOBI": 0.58}}, {"atoms": "3 Br, bonded to 2 Zr", "height_over_those_Å": 2.13, "Bader_charge_e": -0.63, "Löwdin_charge_e": -0.28, "Br–Zr": {"length_Å": 2.794, "range_Å": [2.7, 2.96], "ICOHP_eV": -2.68, "ICOBI": 0.48}}, {"atoms": "7 H, bonded to 1 O", "height_over_those_Å": 0.65, "Bader_charge_e": 0.62, "Löwdin_charge_e": 0.39, "H–O": {"length_Å": 0.982, "ICOHP_eV": -8.81, "ICOBI": 0.72}}], "lowest_and_highest_added_atom_over_the_starting_top_Å": [0.41, 1.88], "mean_distance_to_the_nearest_like_added_atom_Å": {"H": 2.16, "Br": 3.81}, "the_surface's_atoms": [{"atoms": "3 O, bonded to 1 H of the added atoms", "rise_Å": 0.0, "Bader_charge_e": [-1.31, -1.33], "change_of_Löwdin_charge_e": 0.05, "back_bonds_an_atom": {"before": 2.7, "kept": 2.7}, "kept_back_bonds": {"to": "Zr", "length_Å": [2.154, 2.235], "ICOHP_eV": [-4.59, -3.27], "ICOBI": [0.664, 0.403]}}, {"atoms": "2 O, bonded to 2 H of the added atoms", "rise_Å": 0.98, "Bader_charge_e": [-1.21, -1.25], "change_of_Löwdin_charge_e": 0.01, "back_bonds_an_atom": {"before": 2.0, "kept": 0.0, "broken": 2.0, "new": {"Zr": 1.0}}}, {"atoms": "8 Zr, bonded to 1 Br of the added atoms", "rise_Å": -0.01, "Bader_charge_e": [2.65, 2.63], "change_of_Löwdin_charge_e": -0.08, "back_bonds_an_atom": {"before": 6.2, "kept": 5.9, "broken": 0.4}, "kept_back_bonds": {"to": "O", "length_Å": [2.162, 2.142], "ICOHP_eV": [-4.1, -4.15], "ICOBI": [0.552, 0.536]}}, {"atoms": "1 Zr, bonded to 2 Br of the added atoms", "rise_Å": -0.02, "Bader_charge_e": [2.65, 2.62], "change_of_Löwdin_charge_e": -0.12, "back_bonds_an_atom": {"before": 6.0, "kept": 5.0, "broken": 1.0}, "kept_back_bonds": {"to": "O", "length_Å": [2.188, 2.114], "ICOHP_eV": [-3.92, -4.35], "ICOBI": [0.531, 0.568]}}], "broken_back_bonds_in_the_cell": 4}, "levels_eV": {"about": "The edges are the highest filled and lowest empty levels on the mesh, from the vacuum over the top face. The whole slab's are often states of its untreated back, so the upper half's take only levels with a third or more of their weight above about the starting slab's middle, and can jump by 1 eV or more as a level crosses that share. They are a thin slab's, which may be surface states, and aren't the bulk's ionisation energy or electron affinity.", "edges": {"r²SCAN+rVV10": {"before": {"whole_slab": [-6.85, -2.73], "upper_half": [-6.86, -2.73]}, "after": {"whole_slab": [-7.28, -4.11], "upper_half": [-7.28, -4.11]}}, "HSE06": {"before": {"whole_slab": [-7.54, -2.34], "upper_half": [-7.55, -2.34]}, "after": {"whole_slab": [-7.76, -3.74], "upper_half": [-7.76, -3.74]}}}, "rise_of_the_vacuum_level_over_the_held_atoms'_potential": {"r²SCAN+rVV10": 1.24, "RPBE": 1.23, "rev-vdW-DF2": 1.08, "HSE06": 1.26}}, "other_structures": {"others_that_r²SCAN+rVV10_relaxed_to_within_0.01_to_0.2_eV_a_cell": 3, "some_with_other_sites_or_bonds (which needn't be the next lowest)": [{"r²SCAN+rVV10_energy_above_this_one_eV_a_cell": 0.14, "added_atoms": "7 H bonded to 1 O; 4 Br bonded to 2 Zr; 3 Br bonded to 1 Zr. Broken bonds of the surface's own: 4. New ones: 2."}, {"r²SCAN+rVV10_energy_above_this_one_eV_a_cell": 1.28, "added_atoms": "7 H bonded to 1 O; 5 Br bonded to 1 Zr; 2 Br bonded to 2 Zr. Broken bonds of the surface's own: 0."}]}, "structure": {"about": "Relaxed in r²SCAN+rVV10, in Cartesian Å, and without its 63 deepest atoms.", "cell": [[11.97, 0.0, 0.0], [-4.981, 11.115, 0.0], [0.0, 0.0, 28.0]], "added": ["Br 3.97 0.14 12.69", "Br 5.38 10.73 12.45", "Br -0.89 7.15 12.40", "H 4.44 2.48 12.29", "H 5.58 3.55 12.26", "H -2.99 10.24 12.20", "Br 7.88 2.85 12.10", "H 7.39 10.09 12.07", "Br 2.74 6.96 11.84", "H 1.21 9.84 11.76", "Br 6.79 6.38 11.63", "Br 0.54 2.72 11.63", "H -1.46 8.92 11.24", "H 9.86 1.53 11.22"], "others": ["O 4.69 3.35 11.90", "O -3.71 9.81 11.68", "O 1.16 10.08 10.83", "O -1.58 9.14 10.28", "O 9.81 1.68 10.25", "O -2.35 5.39 10.21", "O 3.29 1.76 10.19", "O 3.96 9.14 10.14", "Zr 4.44 0.01 9.96", "Zr 4.94 7.32 9.89", "O 4.11 5.34 9.86", "Zr -1.24 3.69 9.84", "O 5.76 1.55 9.79", "O 0.12 5.21 9.79", "O 6.40 8.89 9.75", "Zr -1.09 6.98 9.73", "Zr 5.22 10.66 9.67", "Zr 4.51 3.37 9.64", "Zr 7.65 2.09 9.51", "Zr -3.67 9.48 9.49", "O 0.23 0.20 9.47", "Zr 2.06 5.79 9.43", "O 6.53 3.93 9.38", "O 0.84 7.59 9.33", "Zr 2.12 9.18 9.22", "Zr 7.83 5.47 9.20", "Zr 1.54 1.74 9.17", "O -3.12 7.51 8.94", "O 8.18 0.15 8.91", "O 2.41 3.76 8.86", "O -2.35 11.00 8.68", "O 8.95 3.58 8.65", "O 3.25 7.36 8.59", "O 6.14 6.54 8.40", "O -0.22 2.79 8.38", "O 0.45 10.25 8.37", "O -1.14 6.59 7.65", "O 5.22 10.36 7.63", "O 4.52 2.93 7.62", "O -3.99 9.39 7.30", "O 7.30 1.99 7.28", "O 1.67 5.70 7.27", "O 8.13 5.58 7.11", "O 2.47 9.32 7.07", "O 1.80 1.86 7.07"]}, "beyond_DFT": {"method": "The RPA is exact exchange and the random-phase approximation's correlation on PBEsol's orbitals, in our DFT code, as single points without spin on the r²SCAN+rVV10 structures, and rSE adds renormalised single excitations. The slabs have one shifted k-point, or 2×2 where that needed a large correction, and 10 Å or more of vacuum, and the response a cutoff of 200 eV, with our DFT code's own corrections for the mesh and that cutoff. A 2×2 mesh moved three such energies by at most 2%, and six with large corrections by 1 to 22% (about 0.02 eV at most). 400 eV moved three on Si(100) by about 1%. These values haven't been checked against measurements.", "k_mesh": "1×1", "reaction": "HBr(g) → HBr(surface, split or whole)", "mean_from_the_starting_surface_eV": {"RPA": -1.56, "RPA+rSE": -1.61}, "doubts": ["rSE may overbind on a metal with an empty d shell: against 13 measured adsorptions on TiO₂ it did so by a mean 29% (0.23 eV), where the plain RPA erred by 8%."]}, "run_times": ["r²SCAN+rVV10 relaxation of the starting surface in our DFT code, with other functionals' single points (108 atoms): 527 s on 16 vCPUs (AMD EPYC).", "r²SCAN+rVV10 relaxations of a gas in our DFT code, with other functionals' single points, 3 runs (2 to 5 atoms): 222 to 800 s each on 8 vCPUs (AMD EPYC, Intel Xeon).", "relaxations with the treatment undone, on the learned potential PET-MAD-S (1.6): 24 s on 16 vCPUs (Intel Xeon 6975P-C).", "HSE06 single points in our DFT code, from r²SCAN+rVV10's states (108 atoms): 49 s on one H200.", "basin hopping on the learned potentials PET-MAD-XS and PET-MAD-S (1.6), 2 runs (122 atoms): 2,640 to 2,997 s each on 16 vCPUs (AMD EPYC, Intel Xeon).", "random changes to structures, with no calculation: 8 s on 4 vCPUs (Intel Xeon).", "relaxations with a learned potential, and not DFT, 4 runs (122 atoms): 1 to 34 s each on one shared H100.", "r²SCAN+rVV10 relaxations of a coverage's candidates in our DFT code, with other functionals' single points, 2 runs (122 atoms): 1,302 to 3,218 s each on 16 vCPUs (AMD EPYC, Intel Xeon).", "r²SCAN+rVV10 relaxations of the surfaces that products leave behind, in our DFT code, with other functionals' single points (119 atoms): 1,238 s on 16 vCPUs (AMD EPYC).", "HSE06 single points in our DFT code, from r²SCAN+rVV10's states (122 atoms): 143 s on one H100.", "the RPA on PBEsol's orbitals, in our DFT code (122 atoms): 65 s on one H100.", "the RPA on PBEsol's orbitals, in our DFT code, 2 runs (2 to 108 atoms): 13 to 57 s each on one H200."]}